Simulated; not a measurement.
{"fragment": "SiH2CH3", "formula": "SiCH5", "face": "Co(0001)", "about": "Part of a network of reactions for the thermal atomic layer deposition of Co on itself. The slab was cut from the crystal at rev-vdW-DF2's lattice (a = 2.478, c = 4.003 Å), and is 6.0 Å thick, with its lowest 50% of atoms held. It's a magnet in rev-vdW-DF2, with up to 1.7 μB on an atom, and the learned potentials that proposed its structures take no spin. In rev-vdW-DF2's tests of this slab with Cl, CO and an adatom, a finer k-mesh than the energies' moved an energy of adsorption by up to 0.02 eV (1.2%), a wider cell (where the site was the same) by 0.01 eV (0.7%), and more held layers by 0.02 eV (0.9%), where the percentages are of those energies' mean size. r²SCAN+rVV10 makes the clean slab a stronger magnet than rev-vdW-DF2 does (1.80 μB an atom against 1.67), and can stand apart on it: counted from CH₄ and H₂, it puts a C atom 0.67 eV higher, against at most 0.13 on the pure metals without spin.", "method": "Plane-wave PAW DFT. rev-vdW-DF2 made the structures and vibrations, from starts that learned potentials proposed, and r²SCAN+rVV10, optB88-vdW and RPBE are single points on those structures. optB88-vdW is close kin to rev-vdW-DF2, so their agreement shows little, and RPBE has no dispersion, so it binds large fragments too weakly. A star marks what is adsorbed. Each fragment is alone in its cell on a clean face, where a film that grows is crowded and rough. Energies are electronic, with no zero-point energy unless they say so. The slab is Co64, with its lowest 32 atoms held, in a cell of 0.85 nm² by 22.5 Å, with a dipole correction. Its k-mesh is 2×2 shifted for structures and 3×3 shifted for energies, which are extrapolated from a Gaussian smearing of 0.2 eV. Each energy had a search for lower electronic states. rev-vdW-DF2's also tested for a magnet, and the other methods have spin only where it found one. Free molecules and solids were relaxed in rev-vdW-DF2 too, in cells and meshes of their own, and each method has one cutoff for them and the slab. Atoms count as bonded within 1.22 times the sum of their covalent radii plus 0.1 Å, and hollows of different stacking aren't told apart. Wavenumbers are with the slab held still, so by the reduced mass the stretch of a bond to one of its atoms is too low, by up to about half where that atom is much the lighter.", "search": "The learned potential PET-MAD relaxed 40 starts, which were made by docking it at random sites. Another learned potential relaxed 96 more starts. DFT relaxed 2 of the proposed structures.", "known_errors": ["Against 9 binding energies of H, O and small molecules on Ru, Rh and Ir, derived from measurements, the mean absolute error was 0.33 eV (29% of the mean size) in rev-vdW-DF2, 0.49 (43%) in r²SCAN+rVV10, 0.33 (29%) in optB88-vdW and 0.29 (25%) in RPBE. In rev-vdW-DF2, all of them were too strong. RPBE's error is mostly that of NH₃ and two alkanes, which it binds too weakly or not at all. In rev-vdW-DF2, 7 differences between them of over 0.2 eV (0.61 on average) were 25% off, and 100% had the right sign. So rev-vdW-DF2 missed our pass mark (0.2 eV and 25%, with differences under 50% off and 85% right in sign). Trends between faces are barely tested. No measured case had a halogen, a precursor or a large ligand, or was on Mo or a compound.", "A random 75 early fragments were searched again, about three times as hard and from another seed. In rev-vdW-DF2 that found a state over 0.1 eV lower (3% of a mean formation energy) in 6 of them, by at most 0.8 eV. The larger ones among them had had about 50 to 65 starts on PET-MAD, where later ones have 112."], "first_starts_that_became_something_else_on_PET-MAD": {"SiCH3* + 2 H*": 39, "SiHCH3* + H*": 1}, "formation_energy_eV": {"reaction": "CH4(g) + SiH4(g) → SiH2CH3* + 1.5 H2(g)", "rev-vdW-DF2": -1.58, "r²SCAN+rVV10": -1.52, "optB88-vdW": -1.39, "RPBE": -0.66, "range": "0.92 eV, 71% of their mean size (0.19 eV without RPBE)", "signs": "agree"}, "in_rev-vdW-DF2": {"bonded": "Si to 3 Co; H to 1 Co (×2)", "bonds_to_the_slab_Å": {"Si5–Co(s)": [2.23, 2.23, 2.24], "H6–Co(s)": [1.56], "H7–Co(s)": [1.57]}, "own_bonds_Å": {"C1–H2": 1.1, "C1–H3": 1.1, "C1–H4": 1.1, "C1–Si5": 1.87, "Si5–H6": 1.81, "Si5–H7": 1.8}, "bader_charge_e": 0.16, "bader_charges_e": {"C1": -0.72, "H2": 0.04, "H3": 0.04, "H4": 0.03, "Si5": 1.52, "H6": -0.37, "H7": -0.37}, "work_function_eV": {"clean": 5.21, "with_it": 4.46}, "d_band_centre_of_the_bonded_atoms_when_clean_eV": -1.39, "moment_of_the_cell_μB": {"clean": 106.89, "with_it": 104.88}, "largest_move_of_a_slab_atom_Å": 0.1, "wavenumbers_cm-1": "90 93 139 206 233 268 332 341 634 660 722 760 781 1225 1395 1399 1651 1663 2945 3025 3033", "poses_and_their_eV_above_it_on_the_structures_mesh": [["Si to 3 Co; H to 1 Co (×2)", 0.0], ["Si to 3 Co; H to 1 Co (×2)", 0.04]], "structure_Å": "C1 0.00 0.00 3.55; H2 -0.94 0.49 3.85; H3 -0.04 -1.05 3.86; H4 0.84 0.49 4.06; Si5 0.19 0.10 1.69; H6 0.42 1.90 1.59; H7 1.85 -0.59 1.59; Co(s) -1.08 -0.63 0.00; Co(s) 1.53 -0.63 0.06; Co(s) 0.23 1.63 0.06"}, "run_times": ["a search for a fragment's poses with the learned potential PET-MAD (71 atoms): 323 s on 16 vCPUs (Intel Xeon).", "relaxations with a learned potential, and not DFT (71 atoms): 16 s on one shared H100.", "rev-vdW-DF2 relaxation of a slab, 3 runs (64 to 71 atoms): 82 to 976 s each on 16 vCPUs (Intel Xeon).", "rev-vdW-DF2 single point on a slab, with a search for lower electronic states, 3 runs (64 to 71 atoms): 138 to 294 s each on 16 vCPUs (AMD EPYC, Intel Xeon).", "r²SCAN+rVV10 single point on a slab, with a search for lower electronic states, 2 runs (64 to 71 atoms): 241 to 278 s each on 16 vCPUs (AMD EPYC).", "optB88-vdW single point on a slab, with a search for lower electronic states, 2 runs (64 to 71 atoms): 246 to 277 s each on 16 vCPUs (Intel Xeon).", "RPBE single point on a slab, with a search for lower electronic states, 2 runs (64 to 71 atoms): 124 to 178 s each on 16 vCPUs (AMD EPYC, Intel Xeon).", "rev-vdW-DF2 force constants of an adsorbate by finite differences in the DFT code, 2 runs (71 atoms): 284 to 501 s each on 16 vCPUs (AMD EPYC)."]}